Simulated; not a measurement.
{"material": "P-3m1 Sb₂Te(0001) on Pm-3m VTc(111)", "family": "joints between two conductors", "design": {"substrate": "VTc", "film": "Sb2Te", "fit": 1}, "method": "One abrupt interface between two stoichiometric slabs in vacuum, at 0 K, with the film strained to the substrate. Indices are on the axes of each space group's standard setting. Each crystal was relaxed beforehand in r²SCAN+rVV10 in VASP. The learned potential PET-MAD ranked its faces and endings, and with D3 chose the arrangement, and but for magnetic metals and some other magnets set the film's thinning and inner displacements and each slab's far face, which DFT holds as they are. r²SCAN+rVV10 in our DFT code (PAW, 480 eV, dipole correction) relaxed up to 6 Å on each side of the interface, and the same atoms of each slab alone, for up to three pairs of endings. The values are those of the pair with the highest work of separation less the cost of its two cuts, which is the potential's less what the bare slabs gain in DFT.", "check_against_measurements": {"summary": "The works were compared with published values for 30 pairs. The 6 pairs of solid elements, whose values rest on estimated surface energies, were 0.27 J/m² off (root mean square), but the 24 of a metal on a carbide, nitride or boride, mostly measured as liquid drops and then raised by 28% (the median by which the solid metals' calculated surface energies exceed their liquids' measured surface tensions), were 1.3 J/m² too high on average, and their differences hardly beat predicting none (1.15 against 1.26 J/m²). The work functions of 41 faces, nearly all of elements, were 0.31 eV off, and 0.11 eV too low on average. Works between other compounds, and the distance, are unchecked. About a fifth of the library was added after this comparison: most of its magnets, ordered alloys and semimetals, every crystal of over 24 atoms, and those with Pr, Nd or a noble gas.", "properties": {"work of separation": {"bar": "missed, with an error in a change of 1.18 J/m², against a bar of 0.45 and 1.44 for predicting no change", "least_change_taken_as_resolved": "1.45 J/m²"}, "contact potential": {"bar": "missed, with an error in a change of 0.41 eV, against a bar of 0.30 and 0.82 for predicting no change", "least_change_taken_as_resolved": "0.45 eV"}}}, "warnings": ["Nothing tests how far the two crystals would react in time, or whether this interface could be grown. Other faces, endings or oxygen contents can give very different values."], "caution": "Some of these results are doubtful; see the notes after them.", "substrate": {"formula": "VTc", "space_group": "Pm-3m", "lattice_lengths_A": [3.003, 3.003, 3.003], "face": "(111)", "cells_in_the_ending": 1, "outer_planes_before_relaxing": "Tc, V at 0.9 Å, Tc at 1.7 Å, V at 2.6 Å", "on_the_relaxed_bare_face": "each element's outermost atom lies at a depth of 0.0 Å for Tc and 0.7 Å for V", "bare_work_function_eV": 4.17}, "film": {"formula": "Sb2Te", "space_group": "P-3m1", "lattice_lengths_A": [4.316, 4.316, 17.768], "face": "(0001)", "cells_in_the_ending": 1, "outer_planes_before_relaxing": "Sb, Sb at 1.5 Å", "on_the_relaxed_bare_face": "each element's outermost atom lies at a depth of 0.0 Å for Sb and 8.1 Å for Te", "note": "The lattice lengths are the unstrained crystal's, and the bare levels the strained film's.", "bare_work_function_eV": 4.15}, "fit": "1 cell of Sb₂Te(0001) on 1 of VTc(111), with [2-1-10] along [10-1], in 15.6 Å² and 23 atoms; the film is strained by −1.6% and −1.6% in the plane and +2.7% along its normal", "values": {"work_of_separation_J_per_m2": 3.09, "shortest_distance_across_A": 2.68, "contact_potential_eV": -0.02}, "standard_errors": {"contact_potential_eV": 0.08}, "definitions": {"work_of_separation_J_per_m2": "The energy to part the interface into two relaxed slabs, with the film still strained.", "shortest_distance_across_A": "The shortest distance between an atom of the substrate and one of the film.", "contact_potential_eV": "The film's work function less the substrate's, on the bare faces that join.", "standard_errors": "Rough allowances for tied endings, a field in a slab, charge in r²SCAN's bands or a semimetal's gap on the k-mesh. They aren't statistical, and leave out the method's own error."}, "search": ["the learned potential PET-MAD, with D3's dispersion, relaxed 64 placings of 4 pairs of endings, and has a work of separation of 3.23 J/m² for this one", "VTc ends, before relaxing and in one cell of its face, in Tc, V at 0.9 Å, Tc at 1.7 Å, V at 2.6 Å", "Sb₂Te ends, before relaxing and in one cell of its face, in Sb, Sb at 1.5 Å"], "other_endings": ["in the same DFT with VTc ending in V, Tc at 0.9 Å, V at 1.7 Å, Tc at 2.6 Å, which ranks 0.39 J/m² behind: contact potential +0.16 eV and work of separation 2.68 J/m², with a bare work function of 3.99 eV for VTc and Sb–V nearest across (its joined cell's furthest atom, of Sb, moved 0.29 Å)", "in the same DFT with Sb₂Te ending in Te, Sb at 1.7 Å, which ranks 0.44 J/m² behind: contact potential +0.01 eV and work of separation 2.65 J/m², with a bare work function of 4.19 eV for Sb₂Te and Te–Tc nearest across (its joined cell's furthest atom, of Te, moved 0.43 Å)"], "bonding": "shortest distance across 2.68 Å (Sb–Tc, the film's atom first); contacts within 1.17 times their covalent radii and 0.7 Å of both atoms' shortest: Sb–Tc 32.0 per nm² at 2.68–2.93 Å, Sb–V 19.2 per nm² at 3.09–3.10 Å", "structure": {"cell_A": [[4.247, 0.0, 0.0], [-2.124, 3.678, 0.0], [0.0, 0.0, 40.96]], "symbols": "V Tc V Tc V Tc V Tc V Tc V Tc V Tc Te Sb Te Sb Te Sb Sb Sb Sb", "substrate_atoms": 14, "positions_from_the_learned_potential_A": [[0.0, 2.45, 6.74], [2.12, 1.23, 7.48], [-2.12, 3.68, 8.18], [-0.0, 2.45, 9.1], [2.12, 1.23, 9.99], [2.12, 3.68, 10.82], [0.0, 2.45, 11.69], [2.12, 1.23, 12.54], [0.0, 0.0, 13.41], [0.0, 2.45, 14.27], [2.12, 1.23, 15.11], [0.0, 0.0, 15.95], [0.0, 2.46, 16.84], [2.12, 1.23, 17.61], [0.03, 2.47, 34.22], [2.15, 1.25, 32.51], [0.03, 0.02, 30.52], [0.03, 2.47, 28.56], [2.15, 1.24, 26.83], [0.03, 0.02, 24.18], [0.02, 2.47, 22.58], [2.15, 1.25, 20.52], [0.0, 0.01, 18.72]], "relaxed_positions_A": [[0.0, 2.45, 6.74], [2.12, 1.23, 7.48], [-2.12, 3.68, 8.18], [-0.0, 2.45, 9.1], [2.12, 1.23, 9.99], [2.12, 3.68, 10.82], [0.0, 2.45, 11.69], [2.12, 1.23, 12.57], [-0.01, 0.01, 13.43], [-0.02, 2.46, 14.3], [2.11, 1.24, 15.13], [-0.02, 0.01, 15.97], [-0.03, 2.47, 16.91], [2.1, 1.24, 17.71], [0.01, 2.46, 34.43], [2.14, 1.24, 32.72], [0.01, 0.01, 30.73], [0.01, 2.46, 28.77], [2.13, 1.23, 27.04], [0.01, 0.01, 24.39], [0.02, 2.46, 22.78], [2.11, 1.25, 20.65], [-0.03, 0.02, 18.8]], "largest_force_eV_per_A": 0.043}, "notes_on_the_results": {"warnings": ["Sb₂Te has few states at its Fermi level, which its faces, strain or doping can therefore move, and it's calculated without spin–orbit coupling. On this k-mesh its slab shows a gap of 0.15 eV, within which that level is unsure, and the standard errors allow half of it."]}, "run_times": ["structure search with the learned potential PET-MAD and D3 (23 atoms): 121 s on 16 vCPUs (AMD EPYC).", "r²SCAN+rVV10 relaxation of a slab in our DFT code, 7 runs (9 to 23 atoms): 27 to 107 s each on 16 vCPUs (Intel Xeon).", "r²SCAN+rVV10 single point of a slab in our DFT code, 7 runs (9 to 23 atoms): 43 to 239 s each on 16 vCPUs (AMD EPYC, Intel Xeon)."]}